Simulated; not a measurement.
{"formula": "MnSnF4", "space_group": "P-1", "property": "surface energy and band edges", "of": {"face": "(1 -1 0)", "termination": "half a plane of Sn2F2, with F at 0.82 Å beneath it as cut"}, "method": {"name": "r²SCAN+U (U = 1.7 eV on Mn) on a slab, with HSE06 for the band edges that are marked so", "program": "dft", "known_error": "Magnets with a gap are untested, and on ten faces of other crystals ionisation energies were on average 0.8 eV too low in r²SCAN and 0.4 eV off in HSE06, and up to 1.7 and 1.1 too low. No slab in those tests had a U."}, "notes": ["The slab was started in the crystal's magnetic order, and no other was tried at the face.", "The band edges are the crystal's own, and leave out the face's states in the gap.", "The moments are sizes, for each element's outermost atoms, however deep those lie. Each is within a sphere whose radius is about 0.4 of its atom's shortest bond, so a change in that bond at the face changes the value by that alone.", "The cut leaves half of one plane on each side, and a face that ends in a whole plane can have very different values.", "With a U, the d or f electrons at a face may have several states, and no other was sought.", "The slab is bare and stoichiometric. A learned potential (PET-OMat) chose its cut and starting positions, from which r²SCAN+U relaxed it, with its middle held. A reconstruction may have been missed.", "The values leave out spin–orbit coupling.", "The remaining notes are on the crystal's structure and ground state.", "In our tests on five chlorides and bromides, the gap in r²SCAN with a U was up to 1.5 eV too narrow. We have tested no fluoride, whose gap may be several eV too narrow.", "r²SCAN+U can choose the wrong magnetic order, or give one to a crystal that really has none."], "structure": {"cell": {"a": 5.192, "b": 5.552, "c": 6.847, "alpha": 71.22, "beta": 70.49, "gamma": 89.35}, "sites": [["Mn", "1a", 0, 0, 0], ["Mn", "1e", 0.5, 0.5, 0], ["Sn", "2i", 0.2253, 0.7336, 0.5615], ["F", "2i", 0.0246, 0.9883, 0.3095], ["F", "2i", 0.173, 0.4597, 0.3108], ["F", "2i", 0.2303, 0.3664, 0.8691], ["F", "2i", 0.3569, 0.8411, 0.8656]], "relaxed_in": "r²SCAN+U (U = 1.7 eV on Mn)", "starting_structure": "a calculated one from the Alexandria database", "slab": {"atoms": 120, "thickness_A": 18.8, "surface_cell": {"a": 7.64, "b": 12.23, "gamma": 96.3}}}, "values": {"surface_energy_J_per_m2": 0.29, "ionisation_energy_eV": 6.09, "electron_affinity_eV": 2.68, "ionisation_energy_hse06_eV": 6.64, "electron_affinity_hse06_eV": 2.35, "gap_at_face_eV": 3.19, "filled_surface_states_above_valence_top_eV": 0.22, "tensile_surface_stress_averaged_over_directions_N_per_m": 0.2, "outer_atoms_move_out_from_slab_middle_A": {"Sn": -0.08, "F": 0.01}, "moment_within_spheres_of_topmost_atoms_μB": {"Mn": 4.18}, "their_moment_within_spheres_in_the_crystal_μB": {"Mn": 4.23}}, "ground_state": {"method": "r²SCAN+U", "program": "dft", "energy_above_hull_meV_per_atom": 18, "magnetic_order": "antiferromagnetic"}, "notes_on_the_results": {"notes": ["The cut breaks 4.3 Mn–F (2.07 Å) and 4.3 Sn–F (2.42 Å) bonds per nm², besides 4.3 Sn–F (2.71 Å) contacts, for the two new faces together."]}, "run_times": {"this_property": ["The learned potential PET-OMat, first guess at the structure, which DFT may not use (24 atoms): 13 s on 4 vCPUs (AMD EPYC).", "The learned potential PET-OMat, screening and relaxations of candidate slabs, 4 runs: from 3.2 min (at most 96 atoms, 1 face) to 8.7 min (at most 96 atoms, 13 faces) on 16 vCPUs (AMD EPYC), summing to 22 min.", "r²SCAN+U relaxation in a fixed cell, 7 runs (spin-polarised, cell with vacuum): from 26 s (24 atoms, 12 k-points, 6 steps) to 3.2 min (144 atoms, 6 k-points, 7 steps) on 16 vCPUs (AMD EPYC), summing to 13 min.", "r²SCAN+U single point, 13 runs (spin-polarised): from 9 s (24 atoms, 42 k-points) to 3.0 min (144 atoms, 6 k-points, cell with vacuum) on 16 vCPUs (AMD EPYC), summing to 10 min.", "r²SCAN+U single point with band energies, 5 runs (spin-polarised): from 7 s (24 atoms, 16 k-points, bands at 1 k-point) to 6.0 min (144 atoms, 6 k-points, bands at 17 k-points, cell with vacuum) on 16 vCPUs (AMD EPYC), summing to 13 min.", "HSE06 single point with band energies (24 atoms, 16 k-points, bands at 3 k-points, spin-polarised): 41 s on 16 vCPUs (AMD EPYC).", "HSE06 single point, 3 runs (spin-polarised, cell with vacuum): from 61 s (24 atoms, 9 k-points) to 3.8 min (96 atoms, 2 k-points) on 16 vCPUs (AMD EPYC), summing to 7.3 min.", "Together these used 17 vCPU-hours.", "These runs were for 4 cuts of its faces together."]}}